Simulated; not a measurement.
{"formula": "LaHfGa", "space_group": "P4/nmm", "property": "altermagnetism and spin splitting", "method": {"name": "r²SCAN", "program": "dft", "known_error": "Its classing of a given order agreed with a second analysis for all 137 antiferromagnets in our tests, so it is as sure as the calculated order and structure."}, "notes": ["The values leave out spin–orbit coupling.", "The remaining notes are on the crystal's structure and ground state.", "r²SCAN can give a metal moments that are too large, or that the real one lacks, and can choose the wrong order."], "structure": {"origin_choice": 2, "cell": {"a": 4.415, "c": 8.018}, "sites": [["La", "2c", 0.25, 0.25, 0.3497], ["Hf", "2a", 0.75, 0.25, 0], ["Ga", "2c", 0.25, 0.25, 0.7748]], "relaxed_in": "r²SCAN", "starting_structure": "a calculated one from the Alexandria database"}, "values": {"is_altermagnet": false, "largest_spin_moment_within_a_sphere_μB": 0.18}, "ground_state": {"method": "r²SCAN", "program": "dft", "energy_above_hull_meV_per_atom": 82, "magnetic_order": "antiferromagnetic"}, "notes_on_the_results": {"notes": ["In the calculated order, spins are parallel out to 6.24 Å, and opposed in all of the La–La pairs at 6.42 Å and in none at 7.38 Å. The real crystal's pattern can be another.", "It isn't an altermagnet, since a translation takes one spin's atoms to the other's, which makes the two spins' bands the same at every k-point. None of the orders that were searched is one."]}}